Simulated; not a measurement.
{"formula": "MgRhIrO6", "space_group": "P-31c", "property": "magnetic ground state among collinear orders", "method": {"name": "r²SCAN", "program": "The DFT code, and the DFT code for spin–orbit coupling, in r²SCAN's locally collinear form", "known_error": "On oxides and halides that come out as metals without a U in our tests, it told rightly whether a magnet has a net moment or is an antiferromagnet in 25 of 44, and gave moments to 32 of 38 that have no magnetic order. Its competing phases and elements may have used any of our builds. Put on one zero, their energies agreed within 0.13 meV per atom in nine of ten, but about one magnetic run in fifty ended in another state."}, "notes": ["The moments are spins alone, and a site's is that within a sphere whose radius is about 0.4 of its atom's shortest bond. That holds only a third to three quarters of a 4d or 5d ion's spin.", "The values with spin–orbit coupling rest on a further run, with no atom moved and the spins started along c. All the others leave it out.", "The polarisation is averaged over about 0.1 eV.", "Without a U, r²SCAN can turn an insulating oxide or halide with moments into a metal.", "The magnetic orders were compared without spin–orbit coupling, which is strong on Rh and Ir, and can change which is lowest.", "r²SCAN can give a metal moments that are too large, or that the real one lacks, and can choose the wrong order."], "caution": "Some of these results are doubtful; see the notes after them.", "values": {"magnetic_order": "ferromagnetic", "kind_of_order_is_decided_in_this_method": true, "net_moment_μB_per_formula_unit": 2.64, "magnetisation_T": 0.34, "site_moments_μB": {"Rh": 0.4, "Ir": 0.61, "O": 0.2}, "spin_polarisation_at_fermi_level_percent": 20, "with_spin_orbit": {"sizes_of_spin_moments_μB": {"Rh": 0.39, "Ir": 0.52, "O": 0.19}, "net_spin_moment_μB_per_formula_unit": 2.4}, "without_it_on_the_same_k_points": {"sizes_of_spin_moments_μB": {"Rh": 0.41, "Ir": 0.62, "O": 0.21}, "net_spin_moment_μB_per_formula_unit": 2.7}, "list_of_orders": [{"order": "parallel spins", "energy_meV_per_magnetic_atom": 0}, {"order": "spins opposed in none of the Ir–Ir pairs at 5.01 Å and all at 5.11 Å (0.1 μB on Rh)", "energy_meV_per_magnetic_atom": 7.1}, {"order": "spins opposed in none of the Ir–Ir pairs at 5.01 Å and all at 5.11 Å (no moment on Rh)", "energy_meV_per_magnetic_atom": 7.5}]}, "structure": {"cell": {"a": 5.013, "c": 8.417}, "sites": [["Mg", "2c", "1/3", "2/3", 0.25], ["Rh", "2b", 0, 0, 0], ["Ir", "2d", "2/3", "1/3", 0.25], ["O", "12i", 0.0116, 0.3425, 0.6243]], "relaxed_in": "r²SCAN", "starting_structure": "a calculated one from the Alexandria database"}, "ground_state": {"method": "r²SCAN", "program": "The DFT code, and the DFT code for spin–orbit coupling, in r²SCAN's locally collinear form", "energy_above_hull_meV_per_atom": 109}, "notes_on_the_results": {"notes": ["By their coarse meshes of k-points, the list's energies can be several meV off.", "This is the lowest state found from 14 collinear starts. The list's distances and energies, per Rh or Ir atom, are from rougher runs with fewer k-points, on the structure relaxed from parallel spins. With the two compared states relaxed and with the full k-points, the best other state (spins opposed in half of the Ir–Rh pairs at 3.58 Å, none of Ir–Ir at 5.01 Å and all at 5.11 Å) lies 5.1 meV per Rh or Ir atom higher. The list leaves out further states, from +13.5 up.", "It isn't a half-metal: the majority spin has a gap of 1.38 eV, but the Fermi level lies 0.29 eV below it.", "With spin–orbit coupling, Ir's spin density can point many ways within each atom, and r²SCAN has no unique form for that. The run with it takes the locally collinear form, which follows the spin's direction at each point. The gap and Ir's spin can depend strongly on that choice, and on the code. The projected form, which is the DFT code's default and takes only the spin along one axis, tends to give narrower gaps, and the multicollinear form wider ones. None is known to be the most accurate.", "The integral of the spin density's size, whatever its direction, is 2.46 μB per formula unit with the coupling and 2.75 without it."]}}